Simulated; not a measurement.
{"formula": "Ni2GeSe3", "space_group": "Imm2", "property": "magnetocrystalline anisotropy and orbital moments", "method": {"name": "r²SCAN with spin–orbit coupling, in the projected form, by second variation, summed by tetrahedra, without the spins' canting", "program": "dft", "known_error": "On 20 ferromagnetic metals in our tests, given their measured structures and orders, it had the measured easy direction for 16 and the anisotropy constant within a factor of two for 10, but another order can reverse its sign. r²SCAN has no unique form for spins that can tilt. On 60 random magnets with small cells, in the DFT code but with smearing, older PAW data and coarser k-meshes, the spin–orbit part in its multicollinear form, which we trust less, differed from the projected form's by a median of 21%, and had the other sign for 6."}, "notes": ["The anisotropy is for 0 K, and includes the dipolar energy. We haven't tested the orbital moments against measurements.", "The remaining notes are on the crystal's structure and ground state.", "Without a U, r²SCAN can turn an insulating sulfide or selenide with moments into a metal, as r²SCAN did GaV₄S₈ in our tests, though most such metals had no gap in HSE06 either."], "caution": "The crystal's structure or ground state is in some doubt; see the notes after the results.", "values": {"anisotropy_constant_MJ_per_m3": 0.065, "anisotropy_energy_meV_per_magnetic_atom": 0.025, "easy_axis": "c", "hard_axis": "a", "direction_is_clear_of_the_k_point_error": true, "orbital_moments_μB": {"spins along c": {"Ni": 0.041}, "spins along b": {"Ni": 0.049}}}, "structure": {"cell": {"a": 3.846, "b": 11.54, "c": 5.512}, "sites": [["Ni", "4d", 0, 0.3344, 0], ["Ge", "2a", 0, 0, 0.0327], ["Se", "2b", 0, 0.5, 0.2327], ["Se", "4d", 0, 0.1814, 0.2719]], "relaxed_in": "r²SCAN", "starting_structure": "a calculated one from the Alexandria database"}, "ground_state": {"method": "r²SCAN", "program": "dft", "energy_above_hull_meV_per_atom": 137, "magnetic_order": "antiferromagnetic", "kind_of_order_is_decided_in_this_method": false}, "notes_on_the_results": {"notes": ["In the calculated order, spins are parallel out to 3.85 Å, and opposed in all of the Ni–Ni pairs at 3.88 Å and in none at 5.42 Å. The real crystal's pattern can be another.", "Spin–orbit coupling is added to the collinear state by second variation. In r²SCAN the spin moments within atomic spheres are Ni ±0.44 μB.", "The easiest direction is c. Spins along b cost 0.0248 meV per magnetic atom more, and along a, the hardest, 0.0483. The barrier between the first two is K = 0.065 MJ/m³, to within about 0.024 from the k-points and how they are summed.", "In meV per magnetic atom, the energy along b less that along c is made of +0.0184 from spin–orbit coupling in second variation with smearing, +0.0062 from removing the smearing and +0.0001 from the dipolar fields between the atoms (without a sample's shape). Half the change in each element's spin–orbit energy is Ni −0.0174, Ge +0.0051, Se +0.0321. That splits what two elements cause together equally between them, and would add up to the first part if second order were exact.", "Orbital moments are means over a site's atoms, projected on orthogonalised (Löwdin) atomic orbitals, in second variation, and positive where parallel to the atom's spin.", "The dipolar part is summed over the spin density of the run without spin–orbit coupling. It leaves out each atom's field on itself, taking an atom to be all the points that lie nearest to it.", "In its projected form, r²SCAN sees the spin density only along the direction that is being tested, so a tilt of the spins away from that direction has no exchange field. Symmetry lets the spins cant when they lie along some of these directions. The projected form leaves out the energy of that canting, which can exceed the whole anisotropy, and reverse its sign.", "The finest k-mesh has 1,728 points. The directions' energies are summed on it by tetrahedra, which have no smearing but converge more slowly with the k-mesh. The density, the spin and orbital moments and the elements' shares have a Gaussian smearing of 0.1 eV. The PAW data and the cutoff, of 528 eV, are the defaults of the DFT code.", "The remaining notes are on the crystal's structure and ground state.", "The magnetic order is undecided, since the lowest states are too close to rank with confidence. Only some starts reach its moments, and DFT often gives such a metal moments that the real one lacks, so this one's may not be real."]}, "run_times": {"this_property": ["r²SCAN single point (12 atoms, 216 k-points, spin-polarised): 34 s on 8 vCPUs (Intel Xeon).", "NumPy and SciPy, dipolar sum over the spin density: 8 s on 8 vCPUs (Intel Xeon).", "r²SCAN single point with force-theorem magnetic anisotropy, continued from the converged state (12 atoms, 216 k-points, 1,728-point k-mesh for the non-self-consistent bands, spin-polarised): 5.0 min on 8 vCPUs (Intel Xeon).", "Together these used 46 vCPU-minutes."]}}